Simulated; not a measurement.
{"formula": "Na3NiCr2S6", "space_group": "C2/m", "property": "band gap", "method": {"name": "HSE06, without phonons or spin–orbit coupling", "program": "dft", "known_error": "In our tests on 44 magnetic insulators of 3d metals, HSE06 missed the measured gap, mostly an edge of absorption, by 0.7 eV on average, and was usually too wide."}, "notes": ["Whether the gap is direct is judged in the zone of the magnetic cell, which is twice as large as the crystal's primitive cell and folds its bands.", "HSE06 can open a false gap in a magnetic chalcogenide, pnictide or intermetallic compound of V, Cr, Fe, Co or Ni that is really a metal, or make a real gap far too wide: in one of our tests three times the measured one.", "The remaining notes are on the crystal's structure and ground state.", "r²SCAN's large moments can open a gap in a chalcogenide or pnictide of Fe, Co or Ni that is really a metal, as FeSe is, though a real gap may also be over twice as wide.", "r²SCAN can choose the wrong magnetic order, or give one to a crystal that really has none."], "values": {"band_gap_eV": 0.84, "gap_type": "direct", "least_direct_gap_eV": 0.84}, "structure": {"cell": {"a": 6.085, "b": 10.705, "c": 6.745, "beta": 107.19}, "sites": [["Na", "2a", 0, 0, 0], ["Na", "4g", 0, 0.3336, 0], ["Ni", "2d", 0, 0.5, 0.5], ["Cr", "4h", 0, 0.1694, 0.5], ["S", "4i", 0.2426, 0, 0.688], ["S", "8j", 0.2342, 0.3345, 0.7025]], "relaxed_in": "r²SCAN", "starting_structure": "a calculated one from the Alexandria database"}, "ground_state": {"method": "r²SCAN", "program": "dft", "energy_above_hull_meV_per_atom": 28, "band_gap_eV": 0.29, "magnetic_order": "antiferromagnetic"}, "run_times": {"this_property": ["HSE06 single point with band energies, 3 runs (24 atoms, 24 k-points, bands at 5 k-points, spin-polarised): 98 s to 2.3 min each on 16 vCPUs (Intel Xeon), summing to 6.1 min.", "PBEsol+U single point, 6 runs (24 atoms, 9 k-points, spin-polarised): 9 to 14 s each on 4 vCPUs (Intel Xeon), summing to 68 s.", "PBEsol+U search for the lowest filling of the orbitals (24 atoms, 9 k-points, spin-polarised, light settings): 30 s on 4 vCPUs (Intel Xeon).", "Together these used 1.7 vCPU-hours."]}}